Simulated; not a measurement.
{"formula": "Y4IrSe2S", "space_group": "Imma", "property": "Mössbauer parameters", "of": {"nucleus": "193Ir"}, "method": {"name": "r²SCAN", "program": "dft", "known_error": "These runs use's own PAW data, which differ from the ground state's."}, "notes": ["Spin–orbit coupling is left out, which can move the gradients at and beside Ir. In our tests it moved some heavy elements' by next to nothing, and Bi's in Bi₂Se₃ by over half."], "structure": {"cell": {"a": 8.002, "b": 8.201, "c": 11.595}, "sites": [["Y", "8h", 0, 0.0239, 0.2531], ["Y", "8i", 0.2421, 0.25, 0.4908], ["Ir", "4c", 0.25, 0.25, 0.25], ["Se", "4a", 0, 0, 0], ["Se", "4d", 0.25, 0.25, 0.75], ["S", "4b", 0, 0, 0.5]], "relaxed_in": "r²SCAN", "starting_structure": "a calculated one from the Alexandria database"}, "values": {"sites": {"Ir": {"isomer_shift_mm_per_s": 3.39, "quadrupole_splitting_mm_per_s": -4.15, "Vzz_1e21_V_per_m2": -26.9, "asymmetry": 0.04, "Vzz_axis": "towards a neighbouring Y"}}}, "ground_state": {"method": "r²SCAN", "program": "dft", "energy_above_hull_meV_per_atom": 26, "magnetic_order": "none"}, "notes_on_the_results": {"notes": ["The parameters are for atoms at rest. Velocities are for the γ ray of 73 keV. The splitting has the sign of eQVzz, for the ground level's tabulated quadrupole moment Q of +751 mb (Stone, IAEA, INDC(NDS)-0833, 2021).", "At Ir, a coarser mesh of k-points changes the quadrupole splitting by 0.25 mm/s.", "By Löwdin's projections in the DFT code, Ir's d orbitals hold 8.19 electrons, and dxy + dx²−y² − (dxz + dyz)/2 − dz² is +0.07, with z along the axis of Vzz. These counts move charge from anions to cations, so they compare only between sites with like neighbours, and to about 0.03 electron. A positive imbalance makes Vzz more positive, but uneven p orbitals, which aren't counted, often outweigh it.", "The isomer shift is against Ir metal, from the density at the nucleus by a straight line that is fitted to the measured shifts of 7 sites. So few sites make the known error itself unsure, and five of them are complex ions, which we calculated in salts of our own choice."]}, "run_times": {"this_property": ["r²SCAN single point with electric field gradients (16 atoms, 8×8×8 k-mesh): 96 s on 4 vCPUs (Intel Xeon).", "r²SCAN single point with electric field gradients on a coarser k-mesh as a check (16 atoms, 6×6×6 k-mesh): 93 s on 4 vCPUs (Intel Xeon).", "r²SCAN single point (16 atoms, 6×6×6 k-mesh): 28 s on 16 vCPUs (AMD EPYC).", "Together these used 20 vCPU-minutes."]}}